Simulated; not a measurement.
{"formula": "Na2InGaF6", "space_group": "R3", "property": "orbital make-up of the electronic states", "method": {"name": "r²SCAN, with Löwdin's projections of the states", "program": "our DFT code", "known_error": "In our tests on 61 crystals, our DFT code and VASP agreed within 0.05 eV on a centre and 1 point on a share nine times in ten, but another choice of orbitals often changes a share by 10 to 60% of itself, and typically moves a centre by 0.1 eV, or by 0.3 for an early metal's d and 0.7 for a metal's p."}, "notes": ["Our DFT code projects the states on free atoms' orbitals, made orthogonal by Löwdin's method, and our own script averages over energy, so counts and shares are approximate.", "A shell's centre is the mean energy of the middle 80% of its filled states, over all its element's atoms, and its marks are the means around their 10% and 90% points. Its count includes its share of the bonds, so a formally empty shell has one too.", "What a shell has below the lowest energy that is counted, as in the 2s bands of N, O and F, is left out, so its count can be short.", "Energies are from the valence-band top, and states are counted down to −12 eV, or −17 for In 5s and Ga 4s. A shell may have gaps between its marks, so its centre is a mean and needn't be a level. Weight in a distant band can pull a mark far out, and the centre too.", "The shares of the highest filled and the lowest empty state are means over any states that are degenerate with them. Those within 0.3 eV can differ, since a flatter band nearby can outweigh that state.", "The rest of the states lies in shells that aren't named, such as most elements' outer s, or in no orbital, as between the atoms. Most metals' empty p shells aren't projected on, so their neighbours' counts and shares take in part of that weight.", "These states are calculated without spin–orbit coupling, which would split In 5p.", "The remaining notes are on the crystal's structure and ground state.", "The gap of a halide in r²SCAN is typically 25 to 35% too narrow, by our tests."], "values": {"filled_shells": {"In 5s": {"electrons_per_atom": 1.8, "centre_eV": -1.21, "lower_mark_eV": -5.3, "upper_mark_eV": 0.0}, "In 5p": {"electrons_per_atom": 0.4, "centre_eV": -4.06, "lower_mark_eV": -5.4, "upper_mark_eV": -1.6}, "Ga 4s": {"electrons_per_atom": 0.4, "centre_eV": -7.15, "lower_mark_eV": -7.2, "upper_mark_eV": -6.9}, "Ga 4p": {"electrons_per_atom": 0.6, "centre_eV": -5.23, "lower_mark_eV": -5.6, "upper_mark_eV": -3.5}, "F 2p": {"electrons_per_atom": 5.6, "centre_eV": -3.9, "lower_mark_eV": -5.6, "upper_mark_eV": -3.0}}, "shares_within_0.3_eV_of_the_valence_band_top_percent": {"In 5s": 65, "F 2p": 27, "In 5p": 2, "Ga 4p": 1, "the rest": 5}, "shares_within_0.3_eV_of_the_conduction_band_bottom_percent": {"In 5p": 66, "F 2p": 7, "Ga 4s": 4, "In 5s": 1, "Ga 4p": 1, "the rest": 21}, "shares_of_the_highest_filled_state_percent": {"In 5s": 67, "F 2p": 26, "In 5p": 3, "Ga 4p": 1, "the rest": 2}, "shares_of_the_lowest_empty_state_percent": {"In 5p": 65, "F 2p": 7, "Ga 4s": 4, "In 5s": 1, "the rest": 23}}, "structure": {"cell": {"a": 5.675, "c": 15.965}, "sites": [["Na", "3a", 0, 0, 0], ["Na", "3a", 0, 0, 0.4702], ["In", "3a", 0, 0, 0.2105], ["Ga", "3a", 0, 0, 0.6693], ["F", "9b", 0.0522, 0.7648, 0.5932], ["F", "9b", 0.0647, 0.3684, 0.3958]], "relaxed_in": "r²SCAN", "starting_structure": "a calculated one from the Alexandria database"}, "ground_state": {"method": "r²SCAN", "program": "our DFT code", "energy_above_hull_meV_per_atom": 60, "magnetic_order": "none"}, "run_times": {"this_property": ["Our DFT code, r²SCAN single point with density of states (10 atoms, 6×6×6 k-mesh, 12×12×12 k-mesh for the density of states): 16 s on 16 vCPUs (Intel Xeon)."]}}